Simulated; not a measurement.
{"formula": "LaBiO3", "space_group": "P2_1/m", "property": "electric field gradients and quadrupole couplings", "method": {"name": "r²SCAN", "program": "dft", "known_error": "In our tests on 74 crystals, 83 quadrupole couplings of various elements lay typically 10% from the measured ones, and within 25% four times in five, though small ones can be far off."}, "notes": ["The gradients are for atoms at rest. Vzz is the tensor's principal value of largest size. A coupling is the size of eQVzz/h, for the isotope's tabulated quadrupole moment Q (Stone, IAEA, INDC(NDS)-0833, 2021, and for Bi arXiv:2503.19488). A site's number counts its element's sites in the structure's order. The gradients are calculated with harder PAW data than usual, which can change the gradients at elements other than Bi by about a tenth.", "Spin–orbit coupling is left out, which can move the gradients at and beside Bi. In our tests it moved some heavy elements' by next to nothing, and Bi's in Bi₂Se₃ by over half.", "The remaining notes are on the crystal's structure and ground state.", "With spin–orbit coupling a gap in r²SCAN is usually too narrow, so it needn't be nearer the real one than the gap without."], "caution": "Some of these results are doubtful; see the notes after them.", "values": {"sites": {"La": {"Vzz_1e21_V_per_m2": 5.46, "asymmetry": 0.97, "isotope": "139La", "quadrupole_coupling_size_MHz": 27.2, "highest_NQR_line_MHz": 5.24}, "Bi": {"Vzz_1e21_V_per_m2": -49.7, "asymmetry": 0.66, "Vzz_axis": "at 24° to its shortest bond (to O)", "isotope": "209Bi", "quadrupole_coupling_size_MHz": 507, "highest_NQR_line_MHz": 81.5}, "O1": {"Vzz_1e21_V_per_m2": 7.0, "asymmetry": 0.51, "isotope": "17O", "quadrupole_coupling_size_MHz": 4.34, "highest_NQR_line_MHz": 1.24}, "O2": {"Vzz_1e21_V_per_m2": 5.58, "asymmetry": 0.22, "isotope": "17O", "quadrupole_coupling_size_MHz": 3.45, "highest_NQR_line_MHz": 1.03}}}, "structure": {"cell": {"a": 3.901, "b": 6.038, "c": 7.338, "beta": 97.25}, "sites": [["La", "2e", 0.1974, 0.25, 0.3704], ["Bi", "2e", 0.5435, 0.25, 0.8501], ["O", "2e", 0.2163, 0.25, 0.0473], ["O", "4f", 0.2884, 0.0096, 0.6563]], "relaxed_in": "r²SCAN", "starting_structure": "a guess, made by putting other elements into another crystal's structure, and relaxing or resizing it with learned potentials"}, "ground_state": {"method": "r²SCAN", "program": "dft", "energy_above_hull_meV_per_atom": 79, "magnetic_order": "none"}, "notes_on_the_results": {"notes": ["By Löwdin's projections, Bi's p orbital along the axis of Vzz holds 0.68 electrons, and the two across it 0.56 each on average. These counts move charge from anions to cations, so they compare only between sites with like neighbours, and to about 0.03 electron. In our tests an imbalance of under 0.2 electron followed the gradient poorly.", "Where the asymmetry is near 1, Vzz's sign and axis say little.", "The remaining notes are on the crystal's structure and ground state.", "Without spin–orbit coupling, a wide gap in r²SCAN of an oxide of Bi is typically within about 10% of the measured edge of absorption."]}, "run_times": {"this_property": ["r²SCAN single point with electric field gradients (10 atoms, 224 k-points, 800 eV cutoff): 32 s on 4 vCPUs (AMD EPYC).", "r²SCAN single point (10 atoms, 224 k-points): 25 s on 4 vCPUs (AMD EPYC).", "Together these used 3.8 vCPU-minutes."]}}